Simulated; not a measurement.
{"formula": "Ca5Ga5Sn", "space_group": "P-6m2", "property": "Mössbauer parameters", "of": {"nucleus": "119Sn"}, "method": {"name": "r²SCAN", "program": "dft", "known_error": "In our tests its isomer shifts missed 27 measured ones by 0.12 mm/s on average, and its splittings were typically a quarter off, and too large for tin(II)."}, "notes": ["The parameters are for atoms at rest. Velocities are for the γ ray of 23.87 keV.", "The isomer shift is against CaSnO₃ or SnO₂, from the density at the nucleus by a straight line that is fitted to the measured shifts of 27 sites. How well it ranks similar crystals hasn't been tested.", "Spin–orbit coupling is left out, which can move the gradients at and beside Sn. In our tests it moved some heavy elements' by next to nothing, and Bi's in Bi₂Se₃ by over half."], "caution": "Some of these results are doubtful; see the notes after them.", "structure": {"cell": {"a": 5.503, "c": 10.09}, "sites": [["Ca", "1a", 0, 0, 0], ["Ca", "2h", "1/3", "2/3", 0.329], ["Ca", "2i", "2/3", "1/3", 0.1947], ["Ga", "2g", 0, 0, 0.2973], ["Ga", "3k", 0.8262, 0.1738, 0.5], ["Sn", "1c", "1/3", "2/3", 0]], "relaxed_in": "r²SCAN", "starting_structure": "a calculated one from the Alexandria database"}, "values": {"sites": {"Sn": {"isomer_shift_mm_per_s": 1.9, "quadrupole_splitting_mm_per_s": null}}}, "ground_state": {"method": "r²SCAN", "program": "dft", "energy_above_hull_meV_per_atom": 56, "magnetic_order": "none"}, "notes_on_the_results": {"notes": ["At Sn the quadrupole splitting comes out as 0.22 mm/s in size. That isn't given as a value, since a coarser mesh of k-points changes it by 0.05 mm/s."]}, "run_times": {"this_property": ["r²SCAN single point with electric field gradients (11 atoms, 1,008 k-points): 13 s on 16 vCPUs (AMD EPYC).", "r²SCAN single point with electric field gradients (11 atoms, 405 k-points): 26 s on 4 vCPUs (AMD EPYC).", "Together these used 5.2 vCPU-minutes."]}}